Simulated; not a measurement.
{"formula": "LiSrTeBr", "space_group": "R-3m", "property": "spin–orbit splittings at the band edges", "method": {"name": "r²SCAN with spin–orbit coupling", "program": "dft", "known_error": "In our tests on 11 semiconductors with no atom heavier than tellurium, r²SCAN's split-off energies were typically 5% under the measured ones (in Carrier and Wei, arXiv:cond-mat/0403409), while its gaps are usually too narrow, and its spin splittings have had only one test against measurement (Sakano et al., arXiv:1205.3005)."}, "notes": ["The bands, and so the gap, were made self-consistent with spin–orbit coupling, with no atom moved.", "The crystal has an inversion, which with time reversal keeps every level twofold, so no band's spins are split.", "Coordinates of k are in the reciprocal axes of the conventional cell.", "The remaining notes are on the crystal's structure and ground state.", "The gap in r²SCAN+rVV10 is typically 20 to 30% too narrow, by our tests.", "With spin–orbit coupling a gap in r²SCAN+rVV10 is usually too narrow, so it needn't be nearer the real one than the gap without."], "structure": {"cell": {"a": 4.65, "c": 39.776}, "sites": [["Li", "6c", 0, 0, 0.1904], ["Sr", "6c", 0, 0, 0.4037], ["Te", "6c", 0, 0, 0.12], ["Br", "6c", 0, 0, 0.2995]], "relaxed_in": "r²SCAN+rVV10", "starting_structure": "a calculated one from the Alexandria database"}, "values": {"r²SCAN_gap_without_the_coupling_eV": 3.3, "r²SCAN_gap_with_the_coupling_eV": 3.05, "valence_top_at": "Γ", "conduction_bottom_at": "zone-boundary point k = (0, 0.5, 1)", "valence_spin_splitting_meV": 0, "valence_spin_splitting_coefficient_α_eV_Å": 0, "conduction_spin_splitting_meV": 0, "conduction_spin_splitting_coefficient_α_eV_Å": 0}, "ground_state": {"method": "r²SCAN+rVV10", "program": "dft", "energy_above_hull_meV_per_atom": 50, "magnetic_order": "none"}, "notes_on_the_results": {"notes": ["Without the coupling, neither edge is a threefold level that lies clear of the other bands, so no split-off energy is given."]}, "run_times": {"this_property": ["r²SCAN single point, 2 runs (8 atoms): 8 s (169 k-points) and 9 s (49 k-points) on 4 vCPUs (Intel Xeon).", "r²SCAN single point with band energies, 2 runs (8 atoms, 49 k-points): 10 s (bands at 19 k-points) and 18 s (bands at 49 k-points) on 4 vCPUs (Intel Xeon).", "r²SCAN+SOC single point with band energies (8 atoms, 49 k-points, with a search for the band edges over many further k-points): 13 s on 16 vCPUs (Intel Xeon).", "Together these used 6.5 vCPU-minutes."]}}